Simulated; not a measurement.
{"formula": "PbTi2O5", "space_group": "Pmmn", "property": "Seebeck coefficient against doping and temperature", "of": {"carriers": "electrons"}, "method": {"name": "Boltzmann equation at a constant relaxation time, on r²SCAN's bands with spin–orbit coupling", "program": "The DFT code and BoltzTraP2 26.3.1", "known_error": "In our only tests with gaps over 1 eV in r²SCAN, on three oxides and TiCoSb, whose gaps reach 2.2 eV, it fell short of all 14 measured coefficients, typically by a third. Our checks add no k-points between the lines that a note describes, so a value can occasionally be off by several times what they show, above all where many bands cross near an edge, as in a supercell."}, "notes": ["Each mass is that of one parabolic band with as many electrons and the same conductivity or Seebeck coefficient.", "While one sign of carrier conducts, the coefficient depends on how the relaxation time changes with energy, and not on its length. The second set of values has scattering in proportion to the density of states, which in doped crystals missed measurements by more, nearly always falling short, and sometimes had the wrong sign.", "The highest power factor is sought among the dopings of 10¹⁷ to 10²¹ per cm³ that give the coefficient the carriers' own sign, and leave the Fermi level within 0.5 eV of the gap.", "Doping only moves the Fermi level in the static crystal's bands, which is crude at 10²¹ per cm³. Phonon drag and polarons are left out, and whether the crystal can be so doped or so heated isn't calculated.", "The remaining notes are on the crystal's structure and ground state.", "The gap in r²SCAN is typically 20 to 30% too narrow, by our tests."], "caution": "Some of these results are doubtful; see the notes after them.", "structure": {"origin_choice": 2, "cell": {"a": 3.744, "b": 11.586, "c": 5.071}, "sites": [["Pb", "2a", 0.25, 0.25, 0.1214], ["Ti", "4e", 0.25, 0.5954, 0.3965], ["O", "2b", 0.25, 0.75, 0.5317], ["O", "4e", 0.25, 0.0744, 0.4881], ["O", "4e", 0.25, 0.6158, 0.0637]], "relaxed_in": "r²SCAN", "starting_structure": "a calculated one, made by putting other elements into a structure from the Materials Project or the Crystallography Open Database and relaxing it with the learned potential PET-OMat"}, "values": {"net_doping_per_cm3": [1e+18, 1e+19, 1e+20, 1e+21], "seebeck_coefficient_microvolt_per_K": {"300 K": [-639, -440, -242, -63], "600 K": [-698, -500, -301, -108], "900 K": [-731, -533, -334, -138]}, "seebeck_coefficient_with_scattering_by_density_of_states_microvolt_per_K": {"300 K": [-633, -434, -236, null], "600 K": [-688, -489, -291, -94], "900 K": [-716, -518, -319, -119]}, "seebeck_coefficient_by_axis_microvolt_per_K": {"a": {"300 K": [-639, -441, -243, -64], "600 K": [-700, -502, -303, -112], "900 K": [-735, -537, -338, -143]}, "b": {"300 K": [-638, -440, -242, null], "600 K": [-696, -497, -299, null], "900 K": [null, null, null, null]}, "c": {"300 K": [-579, -383, null, null], "600 K": [null, null, null, null], "900 K": [null, null, null, null]}}, "conductivity_over_relaxation_time_1e18_per_ohm_m_s": {"300 K": [0.017, 0.17, 1.7, 15], "600 K": [0.016, 0.16, 1.6, 14], "900 K": [0.015, 0.15, 1.4, 13]}, "conductivity_over_relaxation_time_by_axis_1e18_per_ohm_m_s": {"a": {"300 K": [0.028, 0.28, 2.7, 25], "600 K": [0.026, 0.26, 2.6, 24], "900 K": [0.024, 0.24, 2.4, 23]}, "b": {"300 K": [0.023, 0.23, 2.3, null], "600 K": [0.021, 0.21, 2.1, null], "900 K": [null, null, null, null]}, "c": {"300 K": [7.7e-06, 7.5e-05, 0.0006, null], "600 K": [null, null, null, null], "900 K": [null, null, null, null]}}, "fermi_level_above_the_conduction_band_bottom_eV": {"300 K": [-0.14, -0.08, -0.01, 0.11], "600 K": [-0.32, -0.2, -0.07, 0.1], "900 K": [-0.51, -0.33, -0.15, 0.08]}, "conductivity_mass_in_electron_masses": {"300 K": [1.7, 1.7, 1.7, 1.8], "600 K": [1.8, 1.8, 1.8, 1.9], "900 K": [1.9, 1.9, 2.0, 2.1]}, "seebeck_mass_in_electron_masses": {"300 K": [3.1, 3.1, 3.0, 2.1], "600 K": [2.4, 2.4, 2.4, 2.0], "900 K": [2.1, 2.1, 2.1, 1.8]}, "highest_power_factor_over_relaxation_time_1e10_W_per_m_K2_s": {"300 K": 11, "600 K": 21, "900 K": 27}, "doping_at_that_power_factor_per_cm3": {"300 K": 2e+20, "600 K": 4e+20, "900 K": 6e+20}, "seebeck_coefficient_at_that_power_factor_microvolt_per_K": {"300 K": -168, "600 K": -174, "900 K": -180}, "gap_of_these_bands_eV": 2.72}, "ground_state": {"method": "r²SCAN", "program": "dft", "energy_above_hull_meV_per_atom": 39, "magnetic_order": "none"}, "notes_on_the_results": {"notes": ["The bands have a gap of 2.72 eV, against a gap of 2.74 eV without spin–orbit coupling.", "Within 0.3 eV of their bottom, the conduction bands have minima at Γ (one valley).", "The sums count the calculated bands' states within 1.2 eV of the band edges, with BoltzTraP2's limit on the Fermi function's argument (fd._FD_XMAX) set to 60. For the second set, our script finds the mean squared velocity at each energy in bins of 0.005 meV, on up to eight randomly shifted k-meshes.", "BoltzTraP2 interpolated the bands from 675 k-points that symmetry leaves distinct, and misses further points near the edges by about 1 meV. The crystal's lattice planes lie up to 11.6 Å apart, so each k-point near a band edge was put on a line of 16 across the zone, at right angles to those planes. As a check, the sums were repeated with lines of half as many, and with a Fourier series that is smoother from one line to the next, each time with other random shifts. That changes the given tables of Seebeck coefficients and conductivities by 5% or less, with a coefficient's size taken as at least 86 μV/K and at most 500. Any that it changes by over 5%, or doesn't give, is null, as is an axis's coefficient wherever its conductivity is. So is any mass or power factor that rests on one, or itself changes by over 10%, or whose best doping isn't settled.", "The values without an axis are for grains of all orientations side by side. It can conduct under 5% as well along c as it does at best, so the coefficient there is of little use."]}, "run_times": {"this_property": ["r²SCAN+SOC single point with band energies, 5 runs (16 atoms, 40 k-points): from 21 s (bands at 45 k-points) to 86 s (bands at 170 k-points) on 16 vCPUs, summing to 4.9 min.", "BoltzTraP2, band interpolation and Boltzmann transport, 3 runs (16 atoms, 10 bands): from 15 s (375 irreducible k-points) to 26 s (675 irreducible k-points) on 4 vCPUs (Intel Xeon), summing to 59 s.", "BoltzTraP2, band interpolation and search for valleys (16 atoms, 10 bands, 171 irreducible k-points): 2 s on 4 vCPUs (AMD EPYC).", "Together these used 82 vCPU-minutes."]}}